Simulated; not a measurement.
{"formula": "Tl2Cd2(SO4)3", "space_group": "P2_13", "property": "the elastic constants, and the bulk, shear and Young's moduli", "method": {"name": "small strains, starting from the crystal as relaxed in LAK", "program": "VASP 6.6.1", "run_in": "LAK", "as_run": ["VASP strained the relaxed crystal, in LAK."], "in_general": "The cell is strained slightly along each independent direction, its atoms are relaxed, and the elastic constants are read from the stresses, in the ground state's own method and magnetic order. The moduli are Hill's means for a dense polycrystal at 0 K. They say how a perfect crystal gives at first, and nothing of when it yields or breaks. Our DFT code, VASP or ABINIT gives the forces and stresses, and our own scripts fit the constants to them. Outside our DFT code they also relax the atoms, and they correct VASP's stress for its cutoff."}, "notes": ["VASP strained the relaxed crystal, in LAK."], "caution": "Some of these results are doubtful; see the notes after them.", "values": {"bulk_modulus_in_GPa": null, "shear_modulus_in_GPa": null, "Young's_modulus_in_GPa": null}, "structure": {"cell": {"a": 10.458}, "sites": [["Tl", "4a", 0.0542, 0.0542, 0.0542], ["Tl", "4a", 0.8179, 0.8179, 0.8179], ["Cd", "4a", 0.3315, 0.3315, 0.3315], ["Cd", "4a", 0.5871, 0.5871, 0.5871], ["S", "12b", 0.0139, 0.2257, 0.3761], ["O", "12b", 0.0042, 0.5932, 0.1723], ["O", "12b", 0.0098, 0.0671, 0.7477], ["O", "12b", 0.0259, 0.8168, 0.2239], ["O", "12b", 0.0875, 0.8512, 0.7461]], "relaxed_in": "LAK", "starting_structure": "a measured one from the Crystallography Open Database"}, "notes_on_the_results": {"notes": ["Stiffness: a strain of about 1% moves atoms by up to 0.17 Å, too far for the stresses to be taken as linear in it, so there are no reliable elastic constants. The crystal is very soft along that motion, or unstable. Atoms of the site O2 move furthest, one of them roughly along [1−1−1], under the strain ε₂ = −1%, ε₅ = +1.5%.", "A linear fit to the stresses all the same gives, in GPa, C₁₁ = 65.6, C₁₂ = 12.1, C₄₄ = 20.9 (atoms relaxed under strains of about 1%). Hill's mean of those gives a bulk modulus of 30.0 GPa and a shear modulus of 23.1 GPa. These numbers may be far off, and don't count as results."]}, "run_times": {"this_calculation": ["The learned potential PET-OMat, finite-difference Hessian to precondition DFT's relaxation, 2 runs (76 atoms): 61 s each on 4 vCPUs (AMD EPYC).", "VASP, LAK relaxation in a fixed cell for the elastic constants (76 atoms, 3×3×3 k-mesh, 13 steps): 3.3 h on 32 vCPUs (Intel Xeon).", "VASP, LAK relaxation in a fixed cell for the elastic constants, unconverged (76 atoms, 3×3×3 k-mesh, 26 steps): 8.7 h on 32 vCPUs (AMD EPYC).", "VASP, LAK single point for the elastic constants (76 atoms, 3×3×3 k-mesh): 35 min on 16 vCPUs (AMD EPYC).", "Together these used 395 vCPU-hours."]}}